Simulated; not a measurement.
{"formula": "TiV5Mn4", "space_group": "P4/mmm", "property": "magnetocrystalline anisotropy and orbital moments", "method": {"name": "r²SCAN with spin–orbit coupling, in the projected form, by second variation, summed by tetrahedra", "program": "dft", "known_error": "On 20 ferromagnetic metals in our tests, given their measured structures and orders, it had the measured easy direction for 16 and the anisotropy constant within a factor of two for 10, but another order can reverse its sign. r²SCAN has no unique form for spins that can tilt. On 60 random magnets with small cells, in the DFT code but with smearing, older PAW data and coarser k-meshes, the spin–orbit part in its multicollinear form, which we trust less, differed from the projected form's by a median of 21%, and had the other sign for 6. In the projected form, second variation came within 10% of self-consistent runs for 56 of the 58 of those that had both."}, "notes": ["The anisotropy is for 0 K, and includes the dipolar energy. We haven't tested the orbital moments against measurements.", "The remaining notes are on the crystal's structure and ground state.", "r²SCAN can give a metal moments that are too large, or that the real one lacks, and can choose the wrong order.", "r²SCAN's large moments on V made several metals' volumes over 5% too large in our tests."], "values": {"anisotropy_constant_MJ_per_m3": -0.19, "anisotropy_energy_meV_per_magnetic_atom": -0.018, "easy_plane_at_right_angles_to": "c", "direction_is_clear_of_the_k_point_error": true, "spin_magnetisation_T": 0.09, "orbital_moments_μB": {"spins along c": {"Ti": -0.006, "V1": -0.025, "V2": -0.024, "V3": -0.026, "Mn1": 0.009, "Mn2": 0.01}, "spins along a": {"Ti": -0.006, "V1": -0.026, "V2": -0.025, "V3": -0.025, "Mn1": 0.009, "Mn2": 0.01}}}, "structure": {"cell": {"a": 3.004, "c": 15.199}, "sites": [["Ti", "1a", 0, 0, 0], ["V", "1d", 0.5, 0.5, 0.5], ["V", "2h", 0.5, 0.5, 0.1121], ["V", "2h", 0.5, 0.5, 0.3057], ["Mn", "2g", 0, 0, 0.2075], ["Mn", "2g", 0, 0, 0.4026]], "relaxed_in": "r²SCAN", "starting_structure": "a calculated one from the Alexandria database"}, "ground_state": {"method": "r²SCAN", "program": "dft", "energy_above_hull_meV_per_atom": 25, "magnetic_order": "ferrimagnetic"}, "notes_on_the_results": {"notes": ["In the calculated order, spins are opposed in all of the Mn1–V2 pairs at 2.57 Å and in all of the Mn2–V3 pairs at 2.58 Å. An element's sites are numbered as they come in the structure. The real crystal's pattern can be another.", "Spin–orbit coupling is added to the collinear state by second variation. In r²SCAN the spin moments within atomic spheres are Ti 0.05, V1 1.98, V2 1.80, V3 1.99, Mn1 −2.69, Mn2 −2.71 μB. The magnetic atoms are taken to be those of V1, V2, V3, Mn1 and Mn2.", "The spins lie in the plane at right angles to c. Along c they cost 0.0182 meV per magnetic atom more, so K = −0.191 MJ/m³, to within about 0.006 from the k-points and how they are summed.", "In meV per magnetic atom, the energy along a less that along c is made of −0.0137 from spin–orbit coupling in second variation with smearing, +0.0005 from removing the smearing and −0.0049 from the dipolar fields between the atoms (without a sample's shape). Half the change in each element's spin–orbit energy is Ti +0.0020, V −0.0045, Mn −0.0114. That splits what two elements cause together equally between them, and would add up to the first part if second order were exact.", "Orbital moments are means over a site's atoms, projected on orthogonalised (Löwdin) atomic orbitals, in second variation, and positive where parallel to the atom's spin.", "The anisotropy field 2|K|/M would be 5.4 T, but no field, magnetic hardness or energy product is given as a value where μ₀M is under 0.2 T.", "The dipolar part is summed over the spin density of the run without spin–orbit coupling. It leaves out each atom's field on itself, taking an atom to be all the points that lie nearest to it. With touching spheres as the atoms, it would be −0.0048 meV per magnetic atom, in place of −0.0049.", "In its projected form, r²SCAN sees the spin density only along the direction that is being tested, so a tilt of the spins away from that direction has no exchange field.", "The finest k-mesh has 2,304 points. The directions' energies are summed on it by tetrahedra, which have no smearing but converge more slowly with the k-mesh. The density, the spin and orbital moments and the elements' shares have a Gaussian smearing of 0.1 eV. The PAW data and the cutoff, of 528 eV, are the defaults of the DFT code."]}, "run_times": {"this_property": ["r²SCAN single point (10 atoms, 288 k-points, spin-polarised): 21 s on 4 vCPUs (Intel Xeon).", "NumPy and SciPy, dipolar sum over the spin density: 4 s on 4 vCPUs (Intel Xeon).", "r²SCAN single point with force-theorem magnetic anisotropy, continued from the converged state (10 atoms, 288 k-points, 2,304-point k-mesh for the non-self-consistent bands, spin-polarised): 2.4 min on 4 vCPUs (Intel Xeon).", "Together these used 11 vCPU-minutes."]}}